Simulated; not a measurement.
{"formula": "C10H4F4O2", "space_group": "P-1", "property": "spin–orbit splittings at the band edges", "method": {"name": "r²SCAN with spin–orbit coupling", "program": "dft", "known_error": "In our tests on 11 semiconductors with no atom heavier than tellurium, r²SCAN's split-off energies were typically 5% under the measured ones (in Carrier and Wei, arXiv:cond-mat/0403409), while its gaps are usually too narrow, and its spin splittings have had only one test against measurement (Sakano et al., arXiv:1205.3005)."}, "notes": ["The bands, and so the gap, were made self-consistent with spin–orbit coupling, with no atom moved.", "The crystal has an inversion, which with time reversal keeps every level twofold, so no band's spins are split.", "The remaining notes are on the crystal's structure and ground state.", "In a crystal of molecules, the gap in r²SCAN+rVV10 was typically 35 to 45% narrower than by G₀W₀ in our tests."], "values": {"r²SCAN_gap_without_the_coupling_eV": 4.04, "r²SCAN_gap_with_the_coupling_eV": 4.04, "valence_top_at": "Γ", "conduction_bottom_at": "Γ", "valence_spin_splitting_meV": 0, "valence_spin_splitting_coefficient_α_eV_Å": 0, "conduction_spin_splitting_meV": 0, "conduction_spin_splitting_coefficient_α_eV_Å": 0}, "structure": {"cell": {"a": 8.728, "b": 9.002, "c": 9.497, "alpha": 93.39, "beta": 99.51, "gamma": 114.38}, "sites": [["C", "2i", 0.028, 0.5004, 0.1496], ["C", "2i", 0.031, 0.0454, 0.8654], ["C", "2i", 0.0276, 0.7659, 0.5002], ["C", "2i", 0.1542, 0.5931, 0.9335], ["C", "2i", 0.1539, 0.0502, 0.1248], ["C", "2i", 0.1622, 0.577, 0.0907], ["C", "2i", 0.1647, 0.0895, 0.9744], ["C", "2i", 0.1801, 0.8356, 0.5441], ["C", "2i", 0.2302, 0.2029, 0.2266], ["C", "2i", 0.2657, 0.5294, 0.8792], ["C", "2i", 0.2893, 0.3302, 0.3068], ["C", "2i", 0.3589, 0.4753, 0.8402], ["C", "2i", 0.3668, 0.9174, 0.591], ["C", "2i", 0.434, 0.0954, 0.5679], ["C", "2i", 0.4465, 0.8321, 0.507], ["H", "2i", 0.1075, 0.2944, 0.5409], ["H", "2i", 0.2335, 0.8823, 0.0754], ["H", "2i", 0.2767, 0.7999, 0.8472], ["H", "2i", 0.3406, 0.4439, 0.377], ["H", "2i", 0.4423, 0.4266, 0.8086], ["H", "2i", 0.4654, 0.0496, 0.2268], ["O", "2i", 0.2082, 0.7645, 0.9224], ["O", "2i", 0.2498, 0.9565, 0.1633], ["O", "2i", 0.4082, 0.9067, 0.7413], ["F", "2i", 0.047, 0.4953, 0.2906], ["F", "2i", 0.0531, 0.0811, 0.7346], ["F", "2i", 0.3211, 0.6546, 0.1726], ["F", "2i", 0.3255, 0.1671, 0.9554], ["F", "2i", 0.3672, 0.1818, 0.6344], ["F", "2i", 0.3905, 0.6714, 0.5171]], "relaxed_in": "r²SCAN+rVV10", "starting_structure": "a measured one from the Crystallography Open Database"}, "ground_state": {"method": "r²SCAN+rVV10", "program": "dft", "energy_above_hull_meV_per_atom": 611, "magnetic_order": "none"}, "notes_on_the_results": {"notes": ["Without the coupling, neither edge is a threefold level that lies clear of the other bands, so no split-off energy is given.", "The remaining notes are on the crystal's structure and ground state.", "Its volume ends 6% smaller than in the measured structure from which it began. The calculation leaves out thermal and zero-point expansion."]}, "run_times": {"this_property": ["r²SCAN single point, 2 runs (60 atoms): 6 s (18 k-points) and 14 s (64 k-points) on 16 vCPUs (AMD EPYC).", "r²SCAN single point with band energies, 2 runs (60 atoms, 18 k-points): 6 s (bands at 7 k-points) and 18 s (bands at 76 k-points) on 16 vCPUs (AMD EPYC).", "r²SCAN+SOC single point with band energies (60 atoms, 18 k-points, with a search for the band edges over many further k-points): 21 s on 16 vCPUs (AMD EPYC).", "Together these used 17 vCPU-minutes."]}}